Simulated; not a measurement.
{"formula": "LaMgPt", "space_group": "P-62m", "property": "relaxed structure and formation energy", "method": {"name": "r²SCAN", "program": "our DFT code", "known_error": "On alloys and other crystals with few anions or none in our tests, it missed measured formation enthalpies by 0.05 eV per atom and volumes by 1.5% on average. Its competing phases and elements may have used one too. Put on one zero, their energies agreed within 0.13 meV per atom in nine of ten, but about one magnetic run in fifty ended in another state."}, "notes": ["A learned potential took the relaxation's first steps, and DFT finished it. No distortion of lower symmetry was looked for, except any that an order of spins or orbitals brings, so the crystal may be unstable against one.", "The values with spin–orbit coupling rest on a further run, with no atom moved. All the others leave it out. In our tests on six compounds, our DFT code and VASP differed by 0.01 eV per atom on average in the coupling's effect on the formation energy.", "The hull is built from a list of measured and predicted phases of these elements, in the same method. Most of those were relaxed by a learned potential and then loosely by DFT, which in a few left the potential's cell as it was.", "In our tests the cohesive energies of 22 transition metals missed by 0.4 eV per atom on average, and a compound carries its elements' errors in proportion.", "The states at the Fermi level are averaged over about 0.1 eV.", "A label such as Pt1 counts that element's sites, in the structure's order.", "The formation energy is relative to double hcp La, hcp Mg and fcc Pt.", "Our list of phases has no other structure of this formula, so none was compared."], "structure": {"cell": {"a": 7.653, "c": 4.175}, "sites": [["La", "3f", 0.4162, 0, 0], ["Mg", "3g", 0.7664, 0, 0.5], ["Pt", "1a", 0, 0, 0], ["Pt", "2d", "1/3", "2/3", 0.5]], "relaxed_in": "r²SCAN", "before_relaxation": {"source": "a calculated one from the Open Quantum Materials Database", "space_group": "P-62m", "cell": {"a": 7.65, "c": 4.172}, "sites": [["La", "3f", 0.415, 0, 0], ["Mg", "3g", 0.7636, 0, 0.5], ["Pt", "1a", 0, 0, 0], ["Pt", "2d", "1/3", "2/3", 0.5]]}}, "values": {"formation_energy_eV_per_atom": -0.959, "energy_above_hull_meV_per_atom": 0, "cohesive_energy_eV_per_atom": 4.73, "band_gap_eV": 0.0, "states_at_fermi_level_per_eV_per_atom": 0.79, "unenhanced_sommerfeld_coefficient_mJ_per_K2_per_mol_of_atoms": 1.86, "density_g_per_cm3": 8.43, "volume_Å3_per_atom": 23.53, "magnetic_order": "none", "formation_energy_with_spin_orbit_eV_per_atom": -0.942, "band_gap_with_spin_orbit_eV": 0.0, "states_at_fermi_level_with_spin_orbit_per_eV_per_atom": 0.78, "dimensions_of_bonding": 3, "is_polar": false, "nearest_neighbours_Å": {"Mg–Pt": 2.75, "La–Pt": 3.11}, "neighbours": {"La": "5 Pt (4 at 3.11 and 1 at 3.19 Å), 6 Mg (2 at 3.40 and 4 at 3.46 Å) and 4 La at 3.98 Å", "Mg": "4 Pt (2 at 2.75 and 2 at 3.01 Å), 2 Mg at 3.10 Å and 6 La (2 at 3.40 and 4 at 3.46 Å)", "Pt1": "6 Mg at 2.75 Å and 3 La at 3.19 Å", "Pt2": "3 Mg at 3.01 Å and 6 La at 3.11 Å"}, "lowest_mixture_of_other_formulas": [{"formula": "LaMg2Pt", "space_group": "Cmcm", "share_of_atoms": 0.667, "formation_energy_eV_per_atom": -0.753, "structure_is_by_analogy": true}, {"formula": "LaPt", "space_group": "Cmcm", "share_of_atoms": 0.333, "formation_energy_eV_per_atom": -1.273, "structure_is_from": "the Materials Project"}], "energy_above_that_mixture_meV_per_atom": -33}, "notes_on_the_results": {"notes": ["The relaxed crystal is itself among the listed phases, one built by analogy with a form of PrMgPt.", "No lower state came from starting with parallel or opposed spins."]}, "run_times": {"relaxation_and_ground_state": ["The learned potential PET-MAD, first guess at the structure, which DFT may not use (9 atoms): 17 s on 4 vCPUs (AMD EPYC).", "Our DFT code, r²SCAN single point, 10 runs (9 atoms): from 12 s (225 k-points, light settings) to 33 s (588 k-points) on 4 vCPUs (AMD EPYC), summing to 3.5 min.", "Our DFT code, r²SCAN single point, 4 runs (18 atoms, spin-polarised, light settings): from 21 s (5×5×5 k-mesh) to 43 s (162 k-points) on 16 vCPUs (AMD EPYC), summing to 2.4 min.", "Our DFT code, r²SCAN relaxation (9 atoms, 225 k-points, 4 steps): 23 s on 4 vCPUs (AMD EPYC).", "Our DFT code, r²SCAN single point with band energies (9 atoms, 250 k-points, bands at 120 k-points): 13 s on 16 vCPUs (AMD EPYC).", "Our DFT code, r²SCAN single point with density of states (9 atoms, 112 k-points, 896-point k-mesh for the density of states): 22 s on 4 vCPUs (AMD EPYC).", "Our DFT code, r²SCAN+SOC single point with density of states (9 atoms, 112 k-points, 896-point k-mesh for the density of states): 32 s on 16 vCPUs (AMD EPYC).", "Together these used 68 vCPU-minutes."]}}